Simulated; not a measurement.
{"fragment": "HfCp2Cl", "formula": "HfC10H10Cl", "abbreviations": {"Cp": "cyclopentadienyl, C5H5"}, "face": "HfN(100)", "about": "Part of a network of reactions for the thermal atomic layer deposition of HfN on itself. The slab was cut from the crystal at rev-vdW-DF2's lattice (a = 4.529 Å), and is 6.9 Å thick, with its lowest 50% of atoms held and Hf and N outermost. In rev-vdW-DF2 it had the lowest surface energy of 6 endings with the film's own formula, of 6 low-index faces that aren't polar, each in its smallest cell. In rev-vdW-DF2's tests of this slab with Cl, CO and an adatom, a finer k-mesh than the energies' moved an energy of adsorption by up to 0.02 eV (1.1%), a wider cell (where the site was the same) by 0.01 eV (0.6%), and more held layers by 0.07 eV (3.0%), where the percentages are of those energies' mean size. Its low work function can bring the program's warning of density in the vacuum, but 7.5 Å more vacuum moved the energies of NH₃, NH₂ and Br by at most 0.001 eV (0.1% of their binding). Vibrations are taken on a rigid slab, so by the reduced mass the stretch of a bond to one of its N, other than H's, can be a quarter or more too low.", "method": "Plane-wave PAW DFT. rev-vdW-DF2 made the structures and vibrations, from starts that learned potentials proposed, and r²SCAN+rVV10, optB88-vdW and RPBE are single points on those structures. optB88-vdW is close kin to rev-vdW-DF2, so their agreement shows little, and RPBE has no dispersion, so it binds large fragments too weakly. A star marks what is adsorbed. Each fragment is alone in its cell on a clean face, where a film that grows is crowded and rough. Energies are electronic, with no zero-point energy unless they say so. The slab is Hf60N60, with its lowest 60 atoms held, in a cell of 1.54 nm² by 25 Å, with a dipole correction. Its k-mesh is 2×2 shifted for structures and 3×3 shifted for energies, which are extrapolated from a Gaussian smearing of 0.2 eV. Each energy had a search for lower electronic states. rev-vdW-DF2's also tested for a magnet, and the other methods have spin only where it found one. Free molecules and solids were relaxed in rev-vdW-DF2 too, in cells and meshes of their own, and each method has one cutoff for them and the slab. Atoms count as bonded within 1.22 times the sum of their covalent radii plus 0.1 Å, and hollows of different stacking aren't told apart. Wavenumbers are with the slab held still, so by the reduced mass the stretch of a bond to one of its atoms is too low, by up to about half where that atom is much the lighter.", "search": "The learned potential PET-MAD relaxed 112 starts, which were made by docking it at random sites. It then tried 96 changes to the lowest. Another learned potential relaxed 144 more starts. DFT relaxed 5 of the proposed structures. Its state came from none of those searches' starts, but from a second search or a saddle's descent.", "known_errors": ["Against 9 binding energies of H, O and small molecules on Ru, Rh and Ir, derived from measurements, the mean absolute error was 0.33 eV (29% of the mean size) in rev-vdW-DF2, 0.49 (43%) in r²SCAN+rVV10, 0.33 (29%) in optB88-vdW and 0.29 (25%) in RPBE. In rev-vdW-DF2, all of them were too strong. RPBE's error is mostly that of NH₃ and two alkanes, which it binds too weakly or not at all. In rev-vdW-DF2, 7 differences between them of over 0.2 eV (0.61 on average) were 25% off, and 100% had the right sign. So rev-vdW-DF2 missed our pass mark (0.2 eV and 25%, with differences under 50% off and 85% right in sign). Trends between faces are barely tested. No measured case had a halogen, a precursor or a large ligand, or was on Mo or a compound.", "In all 26 whole reactions that were checked against tabulated enthalpies (of metal halides, carbonyls and RuO₄), all four methods put the way from the gaseous precursor to the film too far uphill, by a mean 1.6 to 1.9 eV a molecule (47% to 57% of the mean size). Their spread doesn't show this error, and how it's shared among the steps is unknown.", "A random 75 early fragments were searched again, about three times as hard and from another seed. In rev-vdW-DF2 that found a state over 0.1 eV lower (3% of a mean formation energy) in 6 of them, by at most 0.8 eV. The larger ones among them had had about 50 to 65 starts on PET-MAD, where later ones have 112."], "first_starts_that_became_something_else_on_PET-MAD": {"HfH(cyclo[CCHCHCHCH])CpCl*": 3, "Hf([CH]1[CH][CH][CH]([CH]2[CH][CH][CH][CH]2)[CH]1)Cl*": 1}, "formation_energy_eV": {"reaction": "Hf(solid) + 10 CH4(g) + HCl(g) → HfCp2Cl* + 15.5 H2(g)", "rev-vdW-DF2": 6.39, "r²SCAN+rVV10": 7.06, "optB88-vdW": 6.04, "RPBE": 10.13, "range": "4.09 eV, 55% of their mean size (1.02 eV without RPBE)", "signs": "agree"}, "in_rev-vdW-DF2": {"bonded": "Hf to 4 Hf and 1 N; C to 1 Hf (×3); Cl to 1 Hf", "bonds_to_the_slab_Å": {"Hf1–N(s)": [2.22], "Hf1–Hf(s)": [2.99, 3.15, 3.21, 3.42], "C6–Hf(s)": [2.72], "C16–Hf(s)": [2.39], "C18–Hf(s)": [2.69], "Cl22–Hf(s)": [2.59]}, "own_bonds_Å": {"Hf1–C2": 2.49, "Hf1–C4": 2.41, "C2–C4": 1.42, "Hf1–C6": 2.37, "C4–C6": 1.45, "Hf1–C8": 2.43, "C6–C8": 1.46, "Hf1–C10": 2.48, "C2–C10": 1.42, "C8–C10": 1.43, "C12–C14": 1.41, "Hf1–C16": 2.49, "C14–C16": 1.49, "Hf1–H17": 2.09, "C16–H17": 1.17, "C16–C18": 1.49, "C12–C20": 1.42, "C18–C20": 1.42, "Hf1–Cl22": 2.54}, "bader_charge_e": -1.05, "bader_charges_e": {"Hf1": 1.59, "C2": -0.14, "C4": -0.18, "C6": -0.33, "C8": -0.23, "C10": -0.14, "C12": -0.11, "C14": -0.18, "C16": -0.43, "C18": -0.22, "C20": -0.13, "Cl22": -0.73}, "work_function_eV": {"clean": 2.87, "with_it": 3.01}, "d_band_centre_of_the_bonded_atoms_when_clean_eV": 1.44, "largest_move_of_a_slab_atom_Å": 0.23, "wavenumbers_cm-1": "42 65 72 87 97 101 109 139 157 176 188 194 215 260 266 278 297 314 567 573 579 596 666 679 683 710 722 749 772 787 794 813 826 844 859 901 913 926 963 1018 1021 1037 1041 1048 1072 1105 1173 1203 1230 1282 1336 1348 1370 1382 1383 1389 2213 2925 3060 3073 3085 3098 3099 3124 3136 3146", "poses_and_their_eV_above_it_on_the_structures_mesh": [["Hf to 4 Hf and 1 N; C to 1 Hf (×3); Cl to 1 Hf", 0.0], ["Hf to 4 Hf and 1 N; C to 1 Hf (×2); H to 1 Hf (×2); Cl to 1 Hf", 0.39], ["Hf to 4 Hf and 1 N; C to 1 Hf (×2); H to 1 Hf; C to 2 Hf; Cl to 1 Hf", 0.41]], "structure_Å": "Hf1 0.00 0.00 2.17; C2 -0.29 -0.92 4.47; H3 -0.60 -0.29 5.30; C4 -1.15 -1.60 3.56; H5 -2.24 -1.63 3.61; C6 -0.33 -2.31 2.60; H7 -0.67 -3.21 2.07; C8 1.05 -2.05 2.96; H9 1.92 -2.57 2.56; C10 1.05 -1.17 4.09; H11 1.94 -0.76 4.57; C12 -4.33 1.99 2.63; H13 -5.39 1.89 2.85; C14 -3.43 0.91 2.45; H15 -3.67 -0.14 2.66; C16 -2.04 1.42 2.35; H17 -1.36 1.15 3.27; C18 -2.23 2.90 2.32; H19 -1.40 3.58 2.52; C20 -3.60 3.20 2.55; H21 -4.00 4.19 2.74; Cl22 1.44 2.05 2.59; Hf(s) -1.74 1.12 0.00; Hf(s) 1.44 1.87 0.00; Hf(s) -0.92 -2.05 -0.04; Hf(s) 2.26 -1.27 -0.07; N(s) 0.26 -0.08 -0.03; Hf(s) -2.47 4.16 -0.04"}, "run_times": ["a search for a fragment's poses with the learned potential PET-MAD (142 atoms): 1,397 s on 16 vCPUs (Intel Xeon).", "relaxations with a learned potential, and not DFT (142 atoms): 29 s on one shared H100.", "rev-vdW-DF2 relaxation of a slab, 6 runs (120 to 142 atoms): 125 to 2,591 s each on 16 vCPUs (AMD EPYC, Intel Xeon).", "a run of the DFT code that needed more memory, 2 runs (120 to 142 atoms): 205 to 1,107 s each on 16 vCPUs (AMD EPYC, Intel Xeon).", "rev-vdW-DF2 single point on a slab, with a search for lower electronic states, 2 runs (120 to 142 atoms): 549 to 928 s each on 32 vCPUs (AMD EPYC).", "r²SCAN+rVV10 single point on a slab, with a search for lower electronic states, 2 runs (120 to 142 atoms): 516 to 899 s each on 16 vCPUs (AMD EPYC, Intel Xeon).", "optB88-vdW single point on a slab, with a search for lower electronic states, 2 runs (120 to 142 atoms): 201 to 219 s each on 16 vCPUs (AMD EPYC).", "RPBE single point on a slab, with a search for lower electronic states, 2 runs (120 to 142 atoms): 162 to 289 s each on 16 vCPUs (AMD EPYC, Intel Xeon).", "rev-vdW-DF2 single point on a slab, with a search for lower electronic states (120 atoms): 70 s on 16 vCPUs (AMD EPYC).", "rev-vdW-DF2 force constants of an adsorbate by finite differences in the DFT code, 4 runs (142 atoms): 1,467 to 2,032 s each on 16 vCPUs (AMD EPYC, Intel Xeon)."]}